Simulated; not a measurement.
{"material": "amorphous Sn₇₃Hf₂₇ oxide", "family": "amorphous oxide semiconductors", "design": {"base": "Sn", "second": "Hf", "second_percent": 27, "third": null, "third_percent": 0, "fourth": null, "fourth_percent": 0}, "nominal_atomic_percent": {"Hf": 9.0, "O": 66.67, "Sn": 24.33}, "method": "One cell of this glass, which learned potentials quenched from the melt and DFT then relaxed. One cell's values scatter about the glass's. Springs kept the hot anions from pairing. So fast a quench leaves more disorder than a real glass has, and the composition may really crystallise or unmix. VASP then calculated the cells in r²SCAN+rVV10 at one k-point, without spin. A cell counts as relaxed if no force is over 0.15 eV/Å. A learned potential proposes how the ions follow a strain or a field, and directions in which it slides are pinned. That can leave one cell's modulus a fifth too high. The moduli are Voigt's averages, an upper bound. Neighbours are counted within 1.32 times the cation's usual distance to its three nearest anions, and their means are over the cations. The mean bond length averages each kind of bond's median. The formation energy is from the elements' crystals and molecules, whose runs had their own cutoff and k-meshes, with no correction. The electrons' responses are plain r²SCAN's. ε∞ is from our DFT code, by perturbation theory on a 3×3×3 mesh, with the cells as VASP had relaxed them. The ions' part of κ is VASP's, with Born charges from a finite field at one k-point. The spectrum is VASP's, of independent electrons on a 3×3×3 mesh, with the empty bands raised by HSE06's shift. Tauc's line is fitted where α is 30,000 to 200,000 per cm, and no gap is given where it ends well below the cells' lowest transitions. The index is at 633 nm, from our DFT code's ε∞, with that spectrum's dispersion.", "check_against_measurements": {"summary": "Against measurements on dense films and bulk glasses of oxides and oxynitrides, this method's mean error, and its root-mean-square error in a change, were: density 1% low and 5% (45 cases); Young's modulus 18% low and 21% (29 cases); index 1% high and 3% (34 cases); dielectric constant κ 3% low and 37% (76 cases); Tauc gap 13% low and 23% (31 cases, and 1 with no value). Over amorphous materials of all sorts, they were 1% high and 2% for 50 bond lengths, and 1% high and 13% for 53 coordination numbers. No formation energy or thermal conductivity was compared. Those cases had ε∞ from VASP's finite field at one k-point, so the index and κ with our DFT code's ε∞ haven't been compared with measurements.", "properties": {"density": {"bar": "met", "least_change_taken_as_resolved": "12%"}, "Young's modulus": {"bar": "missed, with an error in a change of 21% (23% among films), against a bar of 11% and 64% for predicting no change", "least_change_taken_as_resolved": "26%"}, "refractive index": {"bar": "missed, with an error in a change of 4.1% among films, against a bar of 3.5% and 19% for predicting no change", "least_change_taken_as_resolved": "7%"}, "dielectric constant κ": {"bar": "missed, with an error in a change of 37% (45% among films), against a bar of 15% and 90% for predicting no change", "least_change_taken_as_resolved": "57%"}, "mean bond length": {"bar": "missed, with an error in a change of 2.7% among films, against a bar of 2% and 22% for predicting no change", "least_change_taken_as_resolved": "4%"}, "mean coordination number": {"bar": "missed, with an error in a change of 13% (15% among films), against a bar of 10% and 69% for predicting no change", "least_change_taken_as_resolved": "17%"}}}, "atoms_in_the_cell": {"Hf": 9, "O": 66, "Sn": 24}, "density_g_per_cm3": 7.216, "youngs_modulus_gpa": 116.788, "mean_coordination": 5.97, "mean_bond_length_angstrom": 2.075, "formation_energy_ev_per_atom": -2.258, "static_dielectric_constant": 16.796, "refractive_index": 2.099, "bulk_modulus_gpa": 85.767, "shear_modulus_gpa": 45.869, "electronic_dielectric_constant": 4.241, "hse06_gap_between_levels_at_gamma_ev": 3.037, "failures": [], "structure_from_the_learned_potential": {"cubic_cell_side_angstrom": 10.884, "positions_angstrom": {"Hf": [[2.218, 3.814, 0.32], [6.904, 5.533, 8.358], [7.099, 8.835, 6.008], [0.923, 9.425, 6.151], [6.977, 0.325, 8.666], [6.471, 10.456, 2.837], [9.563, 8.011, 8.572], [3.993, 0.354, 7.313], [1.033, 5.521, 8.624]], "O": [[8.693, 10.008, 9.004], [5.157, 6.987, 8.042], [1.235, 3.487, 2.148], [8.956, 8.337, 6.596], [0.561, 4.87, 10.614], [10.491, 10.615, 5.376], [10.319, 6.254, 2.125], [5.797, 4.627, 9.88], [2.982, 2.079, 8.089], [9.158, 8.255, 0.219], [4.509, 9.648, 2.754], [7.971, 4.174, 7.254], [5.392, 4.212, 7.484], [5.57, 1.299, 3.468], [3.952, 3.325, 3.261], [3.698, 5.07, 1.234], [7.288, 6.445, 6.408], [7.472, 9.953, 4.48], [1.211, 2.154, 10.692], [1.357, 8.289, 1.548], [6.263, 0.729, 0.977], [2.76, 4.44, 9.352], [5.526, 7.178, 0.004], [6.159, 10.178, 7.118], [0.135, 7.145, 9.712], [6.1, 9.59, 9.806], [1.884, 9.39, 3.951], [7.817, 6.063, 1.042], [0.262, 7.537, 5.188], [2.682, 7.196, 9.246], [0.211, 9.314, 8.041], [10.409, 1.38, 8.111], [1.909, 0.247, 6.775], [1.075, 10.227, 10.47], [1.614, 5.402, 3.828], [3.113, 7.275, 3.306], [10.202, 6.306, 7.584], [4.428, 5.533, 5.204], [9.4, 3.293, 1.212], [5.567, 5.897, 2.819], [0.163, 3.737, 7.863], [9.652, 0.826, 0.33], [7.689, 7.292, 9.017], [3.977, 10.669, 5.277], [7.125, 8.722, 1.896], [10.37, 2.036, 3.448], [3.343, 9.167, 0.237], [1.812, 2.59, 5.227], [8.308, 0.601, 2.533], [10.055, 8.842, 3.129], [6.827, 3.964, 4.615], [2.088, 5.465, 6.964], [3.155, 1.058, 2.37], [7.891, 1.955, 9.703], [5.295, 1.413, 8.672], [0.676, 0.112, 2.217], [6.465, 3.377, 1.387], [7.738, 1.631, 7.166], [8.181, 6.877, 4.09], [3.952, 2.631, 0.03], [3.682, 9.697, 8.392], [4.782, 2.017, 6.055], [5.566, 7.915, 5.039], [9.956, 4.617, 5.043], [8.729, 4.701, 9.583], [2.855, 8.21, 6.15]], "Sn": [[0.154, 1.891, 1.442], [9.108, 3.007, 8.38], [8.799, 7.611, 2.259], [3.73, 1.633, 4.381], [9.49, 6.436, 5.703], [4.886, 2.121, 1.712], [9.96, 10.833, 3.525], [3.593, 5.322, 3.286], [4.408, 3.255, 9.005], [10.425, 0.01, 9.539], [9.608, 5.157, 0.482], [0.501, 3.717, 4.052], [7.938, 1.914, 0.881], [2.517, 10.028, 1.957], [7.22, 8.287, 10.779], [6.535, 2.971, 6.251], [4.437, 8.322, 9.549], [1.558, 8.335, 10.446], [5.8, 5.314, 0.897], [3.827, 8.801, 4.455], [3.684, 6.503, 6.804], [0.999, 7.408, 3.314], [1.24, 2.133, 7.17], [6.414, 5.903, 4.635]]}}, "structure_relaxed_by_dft": {"cubic_cell_side_angstrom": 10.824, "positions_angstrom": {"Hf": [[2.178, 3.675, 0.307], [6.874, 5.541, 8.299], [7.129, 8.797, 5.949], [0.965, 9.349, 6.16], [7.002, 0.32, 8.605], [6.408, 10.389, 2.842], [9.543, 8.042, 8.616], [4.014, 0.347, 7.252], [1.033, 5.491, 8.594]], "O": [[8.75, 10.038, 8.967], [5.141, 6.947, 7.981], [1.208, 3.439, 2.141], [8.96, 8.338, 6.622], [0.558, 4.756, 10.528], [10.452, 10.551, 5.437], [10.273, 6.206, 2.102], [5.777, 4.581, 9.8], [2.971, 2.044, 8.058], [9.107, 8.301, 0.216], [4.445, 9.626, 2.691], [7.915, 4.184, 7.175], [5.339, 4.237, 7.398], [5.513, 1.294, 3.462], [3.917, 3.303, 3.241], [3.645, 4.984, 1.192], [7.252, 6.476, 6.366], [7.614, 9.948, 4.432], [1.045, 2.035, 10.617], [1.311, 8.229, 1.529], [6.2, 0.679, 0.976], [2.751, 4.389, 9.316], [5.484, 7.124, 10.794], [6.166, 10.131, 7.045], [0.091, 7.046, 9.784], [6.09, 9.548, 9.712], [1.872, 9.328, 3.955], [7.774, 6.06, 1.003], [0.289, 7.491, 5.202], [2.617, 7.116, 9.09], [0.36, 9.228, 8.118], [10.376, 1.356, 8.04], [1.952, 0.258, 6.682], [1.131, 10.177, 10.556], [1.591, 5.378, 3.809], [3.098, 7.234, 3.23], [10.171, 6.314, 7.599], [4.423, 5.565, 5.137], [9.312, 3.291, 1.209], [5.532, 5.875, 2.762], [0.154, 3.721, 7.79], [9.531, 0.769, 0.407], [7.667, 7.275, 8.983], [4.008, 10.589, 5.229], [7.073, 8.67, 1.906], [10.22, 2.064, 3.535], [3.341, 9.009, 0.224], [1.804, 2.574, 5.173], [8.195, 0.668, 2.554], [10.004, 8.79, 3.159], [6.809, 3.973, 4.541], [2.067, 5.317, 6.897], [3.071, 1.061, 2.336], [7.867, 1.964, 9.637], [5.312, 1.416, 8.595], [0.595, 0.122, 2.341], [6.393, 3.346, 1.358], [7.729, 1.641, 7.076], [8.174, 6.863, 4.071], [3.899, 2.523, 10.819], [3.638, 9.639, 8.33], [4.734, 2.035, 6.004], [5.64, 7.963, 4.861], [9.891, 4.6, 5.073], [8.678, 4.683, 9.504], [2.886, 8.115, 6.106]], "Sn": [[0.06, 1.863, 1.53], [9.059, 3.004, 8.29], [8.776, 7.586, 2.233], [3.658, 1.61, 4.351], [9.454, 6.417, 5.723], [4.826, 2.086, 1.699], [9.767, 10.766, 3.637], [3.561, 5.288, 3.24], [4.397, 3.235, 8.933], [10.486, 0.143, 9.595], [9.565, 5.14, 0.452], [0.468, 3.715, 4.044], [7.855, 1.909, 0.876], [2.412, 9.982, 1.915], [7.162, 8.247, 10.738], [6.492, 2.977, 6.172], [4.413, 8.269, 9.462], [1.549, 8.273, 10.354], [5.753, 5.279, 0.866], [3.818, 8.73, 4.396], [3.644, 6.386, 6.795], [0.987, 7.382, 3.311], [1.248, 2.128, 7.108], [6.399, 5.91, 4.567]]}}, "run_times": ["r²SCAN response to a field in our DFT code, 4 runs (99 to 102 atoms): 30 to 39 s each on one H100."]}